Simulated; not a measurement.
{"formula": "BaSi2", "space_group": "Pnma", "property": "Seebeck coefficient against doping and temperature", "of": {"carriers": "holes"}, "method": {"name": "Boltzmann equation at a constant relaxation time, on HSE06's bands with spin–orbit coupling, as our own script fitted them to its levels and r²SCAN's", "program": "The DFT code and BoltzTraP2 26.3.1", "known_error": "In our only tests with gaps over 1 eV in r²SCAN, on three oxides and TiCoSb, whose gaps reach 2.2 eV, it fell short of all 14 measured coefficients, typically by a third. Our checks add no k-points between the lines that a note describes, so a value can occasionally be off by several times what they show, above all where many bands cross near an edge, as in a supercell."}, "notes": ["Each mass is that of one parabolic band with as many holes and the same conductivity or Seebeck coefficient.", "The values without an axis are for grains of all orientations side by side.", "While one sign of carrier conducts, the coefficient depends on how the relaxation time changes with energy, and not on its length. The second set of values has scattering in proportion to the density of states, which in doped crystals missed measurements by more, nearly always falling short, and sometimes had the wrong sign.", "The highest power factor is sought among the dopings of 10¹⁷ to 10²¹ per cm³ that give the coefficient the carriers' own sign, and leave the Fermi level within 0.5 eV of the gap.", "Doping only moves the Fermi level in the static crystal's bands, which is crude at 10²¹ per cm³. Phonon drag and polarons are left out, and whether the crystal can be so doped or so heated isn't calculated."], "caution": "Some of these results are doubtful; see the notes after them.", "values": {"net_doping_per_cm3": [1e+18, 1e+19, 1e+20, 1e+21], "seebeck_coefficient_microvolt_per_K": {"300 K": [476, 281, 117, 49], "600 K": [594, 397, 214, 79], "900 K": [651, 466, 274, 107]}, "seebeck_coefficient_with_scattering_by_density_of_states_microvolt_per_K": {"300 K": [416, 222, 53, -20], "600 K": [511, 314, 125, -7], "900 K": [571, 379, 185, 24]}, "seebeck_coefficient_by_axis_microvolt_per_K": {"a": {"300 K": [479, 285, 125, 65], "600 K": [611, 414, 232, 98], "900 K": [677, 484, 291, 118]}, "b": {"300 K": [471, 276, 103, 32], "600 K": [571, 374, 187, 48], "900 K": [610, 441, 249, 90]}, "c": {"300 K": [474, 279, 113, 6], "600 K": [574, 377, 190, 30], "900 K": [614, 436, 242, 69]}}, "conductivity_over_relaxation_time_1e18_per_ohm_m_s": {"300 K": [0.048, 0.47, 4.0, 18], "600 K": [0.032, 0.31, 2.8, 15], "900 K": [0.021, 0.21, 1.9, 13]}, "conductivity_over_relaxation_time_by_axis_1e18_per_ohm_m_s": {"a": {"300 K": [0.074, 0.73, 6.3, 36], "600 K": [0.053, 0.52, 4.8, 32], "900 K": [0.039, 0.38, 3.6, 27]}, "b": {"300 K": [0.033, 0.33, 2.7, 8.6], "600 K": [0.02, 0.19, 1.7, 6.9], "900 K": [0.012, 0.12, 1.1, 5.7]}, "c": {"300 K": [0.035, 0.35, 2.9, 9.8], "600 K": [0.022, 0.21, 1.9, 7.5], "900 K": [0.013, 0.13, 1.2, 5.9]}}, "undoped_seebeck_coefficient_microvolt_per_K": {"600 K": null, "900 K": null}, "undoped_seebeck_coefficient_with_scattering_by_density_of_states_microvolt_per_K": {"600 K": 331, "900 K": 197}, "undoped_seebeck_coefficient_by_axis_microvolt_per_K": {"a": {"600 K": 609, "900 K": 400}, "b": {"600 K": -447, "900 K": -477}, "c": {"600 K": null, "900 K": null}}, "undoped_conductivity_over_relaxation_time_1e18_per_ohm_m_s": {"600 K": 3e-05, "900 K": 0.0034}, "undoped_conductivity_over_relaxation_time_by_axis_1e18_per_ohm_m_s": {"a": {"600 K": 3.5e-05, "900 K": 0.004}, "b": {"600 K": 2.8e-05, "900 K": 0.0033}, "c": {"600 K": 2.7e-05, "900 K": null}}, "undoped_carriers_of_each_sign_per_cm3": {"600 K": 490000000000000.0, "900 K": 7.7e+16}, "fermi_level_below_the_valence_band_top_eV": {"300 K": [-0.08, -0.02, 0.07, 0.21], "600 K": [-0.23, -0.11, 0.02, 0.19], "900 K": [-0.42, -0.24, -0.06, 0.16]}, "conductivity_mass_in_electron_masses": {"300 K": [0.59, 0.6, 0.71, 1.5], "600 K": [0.89, 0.91, 1.0, 1.8], "900 K": [1.3, 1.4, 1.4, 2.2]}, "seebeck_mass_in_electron_masses": {"300 K": [0.87, 0.88, 0.94, 1.7], "600 K": [1.1, 1.1, 1.2, 1.4], "900 K": [1.2, 1.3, 1.3, 1.3]}, "highest_power_factor_over_relaxation_time_1e10_W_per_m_K2_s": {"300 K": 5.6, "600 K": 14, "900 K": 19}, "doping_at_that_power_factor_per_cm3": {"300 K": 7e+19, "600 K": 3e+20, "900 K": 4e+20}, "seebeck_coefficient_at_that_power_factor_microvolt_per_K": {"300 K": 139, "600 K": 152, "900 K": 175}, "gap_of_these_bands_eV": 1.28}, "structure": {"cell": {"a": 9.019, "b": 6.762, "c": 11.605}, "sites": [["Ba", "4c", 0.0142, 0.25, 0.1923], ["Ba", "4c", 0.3418, 0.25, 0.9047], ["Si", "4c", 0.1981, 0.25, 0.4667], ["Si", "4c", 0.4142, 0.25, 0.5897], ["Si", "8d", 0.1948, 0.0733, 0.6445]], "relaxed_in": "r²SCAN", "starting_structure": "a calculated one from the Materials Project"}, "ground_state": {"method": "r²SCAN", "program": "dft", "energy_above_hull_meV_per_atom": 0, "magnetic_order": "none"}, "notes_on_the_results": {"notes": ["The bands are r²SCAN's, corrected by a fit to HSE06's own levels at 35 k-points. Near the edges the fit misses a point that is left out of it by about 2 meV, on average.", "The bands have a gap of 1.28 eV, against a gap of 1.03 eV in r²SCAN with spin–orbit coupling.", "Within 0.3 eV of their top, the valence bands have maxima at a point near k = (0, 0.32, 0) (2 valleys) and at a point near k = (0, 0.15, 0) (2 valleys, 0.17 eV lower). Here k is in the reciprocal axes of the conventional cell. Valleys with a barrier of under 15 meV between them count as one. Where two bands cross, the interpolation can make the crossing look like a valley.", "The sums count the calculated bands' states within 1.2 eV of the band edges, with BoltzTraP2's limit on the Fermi function's argument (fd._FD_XMAX) set to 60. For the second set, our script finds the mean squared velocity at each energy in bins of 0.005 meV, on up to eight randomly shifted k-meshes.", "BoltzTraP2 interpolated the bands from 411 k-points that symmetry leaves distinct, and misses further points near the edges by about 4 meV. The crystal's lattice planes lie up to 11.6 Å apart, so each k-point near a band edge was put on a line of 12 across the zone, at right angles to those planes. As a check, the sums were repeated with lines of half as many, and with a Fourier series that is smoother from one line to the next, each time with other random shifts. That changes the given tables of Seebeck coefficients and conductivities by 5% or less, with a coefficient's size taken as at least 86 μV/K and at most 500. Any that it changes by over 5%, or doesn't give, is null, as is an axis's coefficient wherever its conductivity is. So is any mass or power factor that rests on one, or itself changes by over 10%, or whose best doping isn't settled.", "The undoped crystal's own electrons and holes change the coefficient by 10 μV/K or more up to 10¹⁸ per cm³ at 900 K, and the second set's often at heavier doping and lower temperature too. Those values hang on the gap, and on giving electrons and holes the same relaxation time.", "The undoped values hang on the gap, and the coefficient above all on the assumption that electrons and holes have the same relaxation time. At 600 and 900 K they hold only for a perfect crystal, since a real one's defects can outnumber so few carriers. At 300 K so few carriers cross the gap that they aren't given.", "The remaining notes are on the crystal's structure and ground state.", "At its size, the gap in r²SCAN is typically 20 to 40% too narrow, by our tests, and can be under half the real one."]}, "run_times": {"this_property": ["r²SCAN+SOC single point with band energies, 6 runs (24 atoms, 18 k-points): from 16 s (bands at 5 k-points) to 2.7 min (bands at 92 k-points) on 16 vCPUs (Intel Xeon), summing to 7.9 min.", "Gaussian-process model of a hybrid's correction to the bands, 3 runs: 2 s each on 4 vCPUs (AMD EPYC), summing to 6 s.", "HSE06+SOC single point with band energies, 3 runs (24 atoms, 8 k-points, light settings): from 3.0 min to 5.4 min (both of those: bands at 9 k-points) on 32 vCPUs (Intel Xeon), summing to 13 min.", "r²SCAN+SOC single point with band energies, 3 runs (24 atoms, 18 k-points, bands at 83 k-points): 2.9 to 4.3 min each on 16 vCPUs (Intel Xeon), summing to 11 min.", "BoltzTraP2, band interpolation and Boltzmann transport, 3 runs (24 atoms, 22 bands): from 22 s (411 irreducible k-points) to 29 s (301 irreducible k-points) on 4 vCPUs (AMD EPYC), summing to 77 s.", "BoltzTraP2, band interpolation and search for valleys (24 atoms, 22 bands, 168 irreducible k-points): 8 s on 4 vCPUs (AMD EPYC).", "Together these used 12 vCPU-hours."]}}